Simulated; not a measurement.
{"formula": "La3C3Cl2", "space_group": "P2_1/c", "property": "band gap", "method": {"name": "HSE06, without phonons or spin–orbit coupling", "program": "dft", "known_error": "In our tests HSE06 closed several narrow gaps, of up to 0.3 eV, and an optical one of 0.75 eV. A zero can also be false where the real crystal has a lower symmetry."}, "notes": ["The calculation keeps the crystal's symmetry, so it could miss a gap that needs orbitals or charges to order, or atoms to pair."], "values": {"band_gap_eV": 0.0}, "structure": {"cell": {"a": 7.8, "b": 12.947, "c": 6.974, "beta": 104.27}, "sites": [["La", "4e", 0.1183, 0.1785, 0.3657], ["La", "4e", 0.1907, 0.0072, 0.8766], ["La", "4e", 0.2652, 0.6507, 0.8639], ["C", "4e", 0.0051, 0.6324, 0.5278], ["C", "4e", 0.0585, 0.5295, 0.9712], ["C", "4e", 0.1133, 0.7043, 0.4784], ["Cl", "4e", 0.3846, 0.1856, 0.7631], ["Cl", "4e", 0.4494, 0.0574, 0.2622]], "relaxed_in": "r²SCAN", "starting_structure": "a calculated one from the Materials Project"}, "ground_state": {"method": "r²SCAN", "program": "dft", "energy_above_hull_meV_per_atom": 0, "band_gap_eV": 0.0, "magnetic_order": "none"}, "run_times": {"this_property": ["HSE06 single point with band energies (32 atoms, 18 k-points, bands at 16 k-points): 57 s on 32 vCPUs (AMD EPYC)."]}}